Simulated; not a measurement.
{"formula": "CaZnNiF6", "space_group": "P4_2nm", "property": "altermagnetism and spin splitting", "method": {"name": "r²SCAN+U (U = 2.4 eV on Ni)", "program": "dft", "known_error": "Its classing of a given order agreed with a second analysis for all 137 antiferromagnets in our tests, so it is as sure as the calculated order and structure."}, "notes": ["These values belong to the calculated collinear order, which may well not be the real one, and another order would have others.", "In the calculated order, spins are opposed in half of the Ni–Ni pairs at 4.86 Å and in half at 5.93 Å. The real crystal's pattern can be another.", "The remaining notes are on the crystal's structure and ground state.", "In our tests on five chlorides and bromides, the gap in r²SCAN with a U was up to 1.5 eV too narrow. We have tested no fluoride, whose gap may be several eV too narrow.", "r²SCAN+U can choose the wrong magnetic order, or give one to a crystal that really has none."], "caution": "Some of these results are doubtful; see the notes after them.", "values": {"is_altermagnet": false, "largest_spin_moment_within_a_sphere_μB": 1.76, "best_other_order_less_best_altermagnet_meV_per_magnetic_atom": -0.5}, "structure": {"cell": {"a": 4.864, "c": 9.665}, "sites": [["Ca", "2a", 0, 0, 0], ["Zn", "2a", 0, 0, 0.3324], ["Ni", "2a", 0, 0, 0.6677], ["F", "4c", 0.1794, 0.1794, 0.5018], ["F", "4c", 0.205, 0.205, 0.8188], ["F", "4c", 0.2072, 0.2072, 0.1799]], "relaxed_in": "r²SCAN+U (U = 2.4 eV on Ni)", "starting_structure": "a calculated one from the Alexandria database"}, "ground_state": {"method": "r²SCAN+U", "program": "dft", "energy_above_hull_meV_per_atom": 45, "magnetic_order": "antiferromagnetic", "kind_of_order_is_decided_in_this_method": false}, "notes_on_the_results": {"notes": ["It isn't an altermagnet, since a translation takes one spin's atoms to the other's, which makes the two spins' bands the same at every k-point. Of the orders that were searched, the best altermagnet lies within 0.5 meV per Ni of it, which is too close to rank. That compares the best order of each sort on the structure and k-points of the search's rougher runs, and so leaves out what each gains by relaxing.", "The remaining notes are on the crystal's structure and ground state.", "The magnetic order is undecided, since the lowest states are too close to rank with confidence.", "The gap depends on the order: in r²SCAN+U and on the same k-points, another state, with a net moment of 2.0 μB per formula unit, has a gap that is 0.20 eV narrower."]}}